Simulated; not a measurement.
{"formula": "C16H20Mo6N6O22Zn", "space_group": "P-1", "property": "spin–orbit splittings at the band edges", "method": {"name": "r²SCAN with spin–orbit coupling", "program": "dft", "known_error": "In our tests on 11 semiconductors with no atom heavier than tellurium, r²SCAN's split-off energies were typically 5% under the measured ones (in Carrier and Wei, arXiv:cond-mat/0403409), while its gaps are usually too narrow, and its spin splittings have had only one test against measurement (Sakano et al., arXiv:1205.3005)."}, "notes": ["The bands, and so the gap, were made self-consistent with spin–orbit coupling, with no atom moved.", "The crystal has an inversion, which with time reversal keeps every level twofold, so no band's spins are split.", "Coordinates of k are in the reciprocal axes of the conventional cell.", "The remaining notes are on the crystal's structure and ground state.", "The gap in r²SCAN+rVV10 is typically 20 to 30% too narrow, by our tests."], "structure": {"cell": {"a": 7.606, "b": 9.981, "c": 10.202, "alpha": 106.76, "beta": 92.32, "gamma": 99.19}, "sites": [["Zn", "1a", 0, 0, 0], ["Mo", "2i", 0.0065, 0.9044, 0.6189], ["Mo", "2i", 0.3044, 0.1958, 0.6414], ["Mo", "2i", 0.4913, 0.0727, 0.3574], ["C", "2i", 0.1618, 0.7152, 0.8838], ["C", "2i", 0.1693, 0.6079, 0.3], ["C", "2i", 0.1862, 0.6398, 0.0665], ["C", "2i", 0.2155, 0.5393, 0.3918], ["C", "2i", 0.2212, 0.6096, 0.929], ["C", "2i", 0.2253, 0.5693, 0.1672], ["C", "2i", 0.3248, 0.4596, 0.1319], ["C", "2i", 0.3704, 0.3968, 0.2286], ["O", "2i", -0.0015, 0.7278, 0.5933], ["O", "2i", 0.0133, 0.0267, 0.2057], ["O", "2i", 0.0475, 0.1272, 0.5944], ["O", "2i", 0.2535, 0.96, 0.6197], ["O", "2i", 0.2586, 0.088, 0.4102], ["O", "2i", 0.2648, 0.1055, 0.0171], ["O", "2i", 0.3153, 0.2382, 0.8181], ["O", "2i", 0.3346, 0.3556, 0.6055], ["O", "2i", 0.4253, 0.7531, 0.6263], ["O", "2i", 0.4498, 0.993, 0.1836], ["O", "2i", 0.4814, 0.8736, 0.4046], ["N", "2i", 0.094, 0.8043, 0.9853], ["N", "2i", 0.1082, 0.7565, 0.0943], ["N", "2i", 0.316, 0.4381, 0.355], ["H", "2i", 0.0713, 0.8143, 0.185], ["H", "2i", 0.091, 0.691, 0.3338], ["H", "2i", 0.1637, 0.7301, 0.7833], ["H", "2i", 0.1761, 0.5636, 0.4952], ["H", "2i", 0.2779, 0.5215, 0.8692], ["H", "2i", 0.3048, 0.1364, 0.9389], ["H", "2i", 0.3489, 0.3906, 0.4273], ["H", "2i", 0.3519, 0.0561, 0.0466], ["H", "2i", 0.3663, 0.4218, 0.0295], ["H", "2i", 0.4501, 0.3143, 0.2097]], "relaxed_in": "r²SCAN+rVV10", "starting_structure": "a measured one from the Crystallography Open Database"}, "values": {"r²SCAN_gap_without_the_coupling_eV": 2.88, "r²SCAN_gap_with_the_coupling_eV": 2.87, "valence_top_at": "near k = (0.42, 0.33, −0.5)", "conduction_bottom_at": "zone-boundary point k = (0.5, 0, −0.5)", "valence_spin_splitting_meV": 0, "valence_spin_splitting_coefficient_α_eV_Å": 0, "conduction_spin_splitting_meV": 0, "conduction_spin_splitting_coefficient_α_eV_Å": 0}, "ground_state": {"method": "r²SCAN+rVV10", "program": "dft", "energy_above_hull_meV_per_atom": 155, "magnetic_order": "none"}, "notes_on_the_results": {"notes": ["Without the coupling, neither edge is a threefold level that lies clear of the other bands, so no split-off energy is given."]}, "run_times": {"this_property": ["r²SCAN single point, 2 runs (71 atoms): 15 s (18 k-points) and 22 s (60 k-points) on 16 vCPUs (AMD EPYC).", "r²SCAN single point with band energies, 3 runs (71 atoms, 18 k-points): from 16 s (bands at 15 k-points) to 45 s (bands at 66 k-points) on 16 vCPUs (AMD EPYC), summing to 92 s.", "r²SCAN+SOC single point with band energies (71 atoms, 18 k-points, with a search for the band edges over many further k-points): 54 s on 16 vCPUs (AMD EPYC).", "Together these used 49 vCPU-minutes."]}}